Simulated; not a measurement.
{"formula": "C6H6N2S", "space_group": "P2_1/c", "property": "electric field gradients and quadrupole couplings", "method": {"name": "r²SCAN+rVV10", "program": "dft", "known_error": "In our tests on 74 crystals, 83 quadrupole couplings of various elements lay typically 10% from the measured ones, and within 25% four times in five, though small ones can be far off."}, "notes": ["The gradients are for atoms at rest. Vzz is the tensor's principal value of largest size. A coupling is the size of eQVzz/h, for the isotope's tabulated quadrupole moment Q (Stone, IAEA, INDC(NDS)-0833, 2021). A site's number counts its element's sites in the structure's order.", "Our tests had no ²H, and no ¹⁴N in a molecule. Where water or a CH₃, NH₃ or NH₄ group turns, a measured coupling is an average, and can be far smaller.", "The remaining notes are on the crystal's structure and ground state.", "In a crystal of molecules, the gap in r²SCAN+rVV10 was typically 35 to 45% narrower than by G₀W₀ in our tests."], "caution": "Some of these results are doubtful; see the notes after them.", "values": {"sites": {"C1": {"Vzz_1e21_V_per_m2": 3.79, "asymmetry": 0.3}, "C2": {"Vzz_1e21_V_per_m2": 2.16, "asymmetry": 0.69}, "C3": {"Vzz_1e21_V_per_m2": 3.75, "asymmetry": 0.03}, "C4": {"Vzz_1e21_V_per_m2": 3.45, "asymmetry": 0.14}, "C5": {"Vzz_1e21_V_per_m2": 3.4, "asymmetry": 0.06}, "C6": {"Vzz_1e21_V_per_m2": 3.1, "asymmetry": 0.59}, "H1": {"Vzz_1e21_V_per_m2": 2.9, "asymmetry": 0.04, "isotope": "2H", "quadrupole_coupling_size_MHz": 0.201, "highest_NQR_line_MHz": 0.153}, "H2": {"Vzz_1e21_V_per_m2": 3.08, "asymmetry": 0.16, "isotope": "2H", "quadrupole_coupling_size_MHz": 0.213, "highest_NQR_line_MHz": 0.168}, "H3": {"Vzz_1e21_V_per_m2": 2.83, "asymmetry": 0.05, "isotope": "2H", "quadrupole_coupling_size_MHz": 0.196, "highest_NQR_line_MHz": 0.149}, "H4": {"Vzz_1e21_V_per_m2": 2.81, "asymmetry": 0.04, "isotope": "2H", "quadrupole_coupling_size_MHz": 0.194, "highest_NQR_line_MHz": 0.147}, "H5": {"Vzz_1e21_V_per_m2": 3.36, "asymmetry": 0.12, "isotope": "2H", "quadrupole_coupling_size_MHz": 0.232, "highest_NQR_line_MHz": 0.181}, "H6": {"Vzz_1e21_V_per_m2": 2.79, "asymmetry": 0.06, "isotope": "2H", "quadrupole_coupling_size_MHz": 0.193, "highest_NQR_line_MHz": 0.148}, "N1": {"Vzz_1e21_V_per_m2": -4.81, "asymmetry": 0.42, "Vzz_axis": "at 86° to the line to its nearest atom, an H", "isotope": "14N", "quadrupole_coupling_size_MHz": 2.37, "highest_NQR_line_MHz": 2.03}, "N2": {"Vzz_1e21_V_per_m2": -9.66, "asymmetry": 0.29, "Vzz_axis": "at 58° to its shortest bond (to C)", "isotope": "14N", "quadrupole_coupling_size_MHz": 4.78, "highest_NQR_line_MHz": 3.93}, "S": {"Vzz_1e21_V_per_m2": -18.1, "asymmetry": 1.0, "isotope": "33S", "quadrupole_coupling_size_MHz": 30.3, "highest_NQR_line_MHz": 17.5}}}, "structure": {"cell": {"a": 5.724, "b": 7.379, "c": 15.293, "beta": 107.02}, "sites": [["C", "4e", 0.0102, 0.2223, 0.0793], ["C", "4e", 0.0535, 0.0386, 0.1218], ["C", "4e", 0.0819, 0.2528, 0.8449], ["C", "4e", 0.1368, 0.0833, 0.8852], ["C", "4e", 0.1597, 0.7064, 0.2009], ["C", "4e", 0.3373, 0.6628, 0.7042], ["H", "4e", 0.2122, 0.5765, 0.2336], ["H", "4e", 0.2044, 0.0657, 0.5492], ["H", "4e", 0.225, 0.1479, 0.3502], ["H", "4e", 0.3226, 0.0458, 0.9219], ["H", "4e", 0.3741, 0.2523, 0.6044], ["H", "4e", 0.5277, 0.6917, 0.7392], ["N", "4e", 0.2109, 0.1873, 0.5819], ["N", "4e", 0.2875, -0.0003, 0.1658], ["S", "4e", 0.271, 0.6939, 0.9676]], "relaxed_in": "r²SCAN+rVV10", "starting_structure": "a measured one from the Crystallography Open Database"}, "ground_state": {"method": "r²SCAN+rVV10", "program": "dft", "energy_above_hull_meV_per_atom": 187, "magnetic_order": "none"}, "notes_on_the_results": {"notes": ["By Löwdin's projections, N1's p orbital along the axis of Vzz holds 1.55 electrons, and the two across it 1.30 each on average; N2's p orbital along the axis of Vzz holds 1.62 electrons, and the two across it 1.15 each on average. These counts move charge from anions to cations, so they compare only between sites with like neighbours, and to about 0.03 electron. In our tests such counts followed large changes of a gradient, but not always those of about 10%.", "Where the asymmetry is near 1, Vzz's sign and axis say little.", "The remaining notes are on the crystal's structure and ground state.", "Its volume ends 8% smaller than in the measured structure from which it began. The calculation leaves out thermal and zero-point expansion."]}, "run_times": {"this_property": ["r²SCAN+rVV10 single point with electric field gradients (60 atoms, 60 k-points): 11 s on 16 vCPUs (AMD EPYC).", "r²SCAN+rVV10 single point (60 atoms, 60 k-points): 31 s on 16 vCPUs (Intel Xeon).", "Together these used 11 vCPU-minutes."]}}